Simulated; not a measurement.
{"material": "amorphous Al₄₇Hf₂₇Y₂₀Sc₆ oxide", "family": "amorphous high-κ oxides", "design": {"base": "Al", "second": "Y", "second_percent": 20, "third": "Hf", "third_percent": 27, "fourth": "Sc", "fourth_percent": 6, "nitrogen": 0}, "nominal_atomic_percent": {"Al": 17.84, "Hf": 10.25, "O": 62.05, "Sc": 2.28, "Y": 7.59}, "method": "One cell of this glass, which learned potentials quenched from the melt and DFT then relaxed. One cell's values scatter about the glass's. Springs kept the hot anions from pairing. So fast a quench leaves more disorder than a real glass has, and the composition may really crystallise or unmix. VASP then calculated the cells in r²SCAN+rVV10 at one k-point, without spin. A cell counts as relaxed if no force is over 0.15 eV/Å. A learned potential proposes how the ions follow a strain or a field, and directions in which it slides are pinned. That can leave one cell's modulus a fifth too high. The moduli are Voigt's averages, an upper bound. Neighbours are counted within 1.32 times the cation's usual distance to its three nearest anions, and their means are over the cations. The mean bond length averages each kind of bond's median. The formation energy is from the elements' crystals and molecules, whose runs had their own cutoff and k-meshes, with no correction. The electrons' responses are plain r²SCAN's. The spectrum is of independent electrons on a finer mesh, with the empty bands raised by HSE06's shift. Tauc's line is fitted where α is 30,000 to 200,000 per cm, and no gap is given where it ends well below the cells' lowest transitions. The index is at 633 nm, from ε∞ in a finite field, with that spectrum's dispersion.", "check_against_measurements": {"summary": "Against measurements on dense films and bulk glasses of oxides and oxynitrides, this method's mean error, and its root-mean-square error in a change, were: density 1% low and 5% (45 cases); Young's modulus 18% low and 21% (29 cases); index 1% high and 3% (34 cases); dielectric constant κ 3% low and 37% (76 cases); Tauc gap 13% low and 23% (31 cases, and 1 with no value). Over amorphous materials of all sorts, they were 1% high and 2% for 50 bond lengths, and 1% high and 13% for 53 coordination numbers. No formation energy or thermal conductivity was compared.", "properties": {"density": {"bar": "met", "least_change_taken_as_resolved": "12%"}, "Young's modulus": {"bar": "missed, with an error in a change of 21% (23% among films), against a bar of 11% and 64% for predicting no change", "least_change_taken_as_resolved": "26%"}, "refractive index": {"bar": "missed, with an error in a change of 4.1% among films, against a bar of 3.5% and 19% for predicting no change", "least_change_taken_as_resolved": "7%"}, "dielectric constant κ": {"bar": "missed, with an error in a change of 37% (45% among films), against a bar of 15% and 90% for predicting no change", "least_change_taken_as_resolved": "57%"}, "Tauc gap": {"bar": "missed, with an error in a change of 23%, against a bar of 9% and 39% for predicting no change", "least_change_taken_as_resolved": "26%"}, "mean bond length": {"bar": "missed, with an error in a change of 2.7% among films, against a bar of 2% and 22% for predicting no change", "least_change_taken_as_resolved": "4%"}, "mean coordination number": {"bar": "missed, with an error in a change of 13% (15% among films), against a bar of 10% and 69% for predicting no change", "least_change_taken_as_resolved": "17%"}}}, "atoms_in_the_cell": {"Al": 18, "Hf": 10, "O": 62, "Sc": 3, "Y": 7}, "density_g_per_cm3": 5.67, "youngs_modulus_gpa": 145.064, "mean_coordination": 5.474, "mean_bond_length_angstrom": 2.038, "formation_energy_ev_per_atom": -3.547, "static_dielectric_constant": 16.032, "refractive_index": 1.909, "tauc_gap_ev": 5.673, "bulk_modulus_gpa": 124.166, "shear_modulus_gpa": 55.568, "electronic_dielectric_constant": 3.559, "hse06_gap_between_levels_at_gamma_ev": 5.633, "failures": [], "structure_from_the_learned_potential": {"cubic_cell_side_angstrom": 10.575, "positions_angstrom": {"Al": [[9.96, 6.369, 0.294], [0.914, 9.329, 4.736], [5.16, 3.838, 8.242], [7.381, 5.731, 8.519], [2.438, 0.29, 10.044], [6.135, 2.559, 10.262], [2.398, 3.326, 0.145], [3.645, 8.404, 0.774], [5.493, 10.2, 9.795], [7.15, 7.794, 0.406], [3.527, 0.264, 2.55], [8.712, 8.831, 3.358], [1.993, 3.381, 7.934], [5.245, 5.784, 6.005], [2.03, 6.252, 9.181], [8.404, 5.996, 4.985], [6.773, 3.242, 5.053], [5.266, 0.455, 4.886]], "Hf": [[9.311, 1.387, 4.633], [7.356, 1.007, 7.551], [9.796, 3.911, 6.77], [7.653, 4.435, 2.147], [1.579, 6.284, 5.778], [6.921, 8.313, 6.164], [1.679, 7.395, 2.672], [0.623, 0.049, 1.772], [10.026, 7.559, 7.683], [4.722, 5.705, 0.514]], "O": [[5.941, 5.204, 7.565], [8.022, 7.153, 7.635], [3.588, 5.971, 5.445], [7.968, 4.355, 5.746], [8.57, 1.079, 9.176], [7.471, 2.802, 0.817], [3.425, 4.263, 1.246], [2.282, 4.517, 9.325], [1.281, 4.54, 6.78], [4.959, 1.079, 3.266], [5.33, 4.175, 4.968], [10.544, 8.901, 3.204], [2.009, 10.52, 3.539], [7.485, 8.217, 2.224], [10.421, 3.133, 4.915], [2.532, 0.871, 1.23], [1.852, 8.797, 1.22], [5.368, 7.672, 0.846], [0.606, 0.276, 10.225], [3.561, 6.725, 2.341], [7.867, 9.873, 6.817], [2.323, 3.181, 3.457], [8.871, 5.318, 3.402], [2.324, 8.17, 4.622], [8.179, 10.493, 3.797], [5.879, 5.315, 2.229], [0.59, 6.215, 1.529], [0.256, 6.474, 9.293], [0.184, 0.22, 5.519], [6.753, 6.186, 10.11], [2.836, 2.0, 9.513], [9.038, 4.896, 0.759], [10.101, 9.385, 8.317], [5.169, 4.019, 10.003], [10.509, 1.544, 2.989], [8.664, 4.506, 8.495], [2.345, 10.3, 8.195], [5.417, 0.079, 8.089], [8.952, 7.769, 0.036], [9.916, 5.931, 6.12], [5.192, 7.614, 6.934], [9.136, 10.538, 1.319], [0.195, 2.798, 8.351], [7.618, 2.729, 3.494], [6.341, 1.626, 5.72], [5.746, 9.327, 4.809], [3.734, 0.361, 5.762], [2.19, 7.085, 7.64], [1.438, 5.692, 3.872], [8.518, 7.85, 4.82], [5.657, 1.025, 0.303], [3.858, 9.685, 10.141], [8.863, 1.967, 6.568], [0.741, 3.211, 0.738], [6.993, 9.361, 10.116], [4.247, 9.311, 2.257], [0.475, 8.186, 6.085], [6.31, 2.533, 8.5], [3.254, 6.903, 10.261], [3.789, 3.299, 7.403], [6.522, 6.527, 4.974], [1.848, 1.855, 6.945]], "Sc": [[0.457, 0.64, 7.891], [3.711, 1.242, 7.598], [9.079, 9.845, 10.026]], "Y": [[3.746, 4.687, 3.492], [5.497, 7.767, 3.142], [7.129, 0.855, 2.055], [1.847, 1.73, 4.83], [3.406, 8.754, 6.773], [9.5, 3.025, 10.07], [0.402, 4.064, 2.784]]}}, "structure_relaxed_by_dft": {"cubic_cell_side_angstrom": 10.559, "positions_angstrom": {"Al": [[9.936, 6.337, 0.294], [0.92, 9.327, 4.733], [5.138, 3.83, 8.225], [7.37, 5.718, 8.515], [2.433, 0.287, 10.014], [6.099, 2.534, 10.249], [2.406, 3.316, 0.153], [3.633, 8.387, 0.78], [5.474, 10.151, 9.759], [7.139, 7.784, 0.411], [3.53, 0.281, 2.541], [8.702, 8.828, 3.359], [1.984, 3.384, 7.924], [5.239, 5.781, 6.008], [2.023, 6.244, 9.165], [8.389, 5.982, 4.97], [6.761, 3.239, 5.046], [5.255, 0.461, 4.88]], "Hf": [[9.289, 1.406, 4.622], [7.345, 0.99, 7.531], [9.78, 3.911, 6.767], [7.627, 4.405, 2.144], [1.579, 6.29, 5.771], [6.922, 8.293, 6.165], [1.662, 7.394, 2.676], [0.632, 0.063, 1.767], [10.023, 7.543, 7.667], [4.725, 5.705, 0.503]], "O": [[5.947, 5.179, 7.555], [8.015, 7.141, 7.639], [3.586, 5.98, 5.441], [7.958, 4.344, 5.737], [8.554, 1.071, 9.152], [7.435, 2.773, 0.818], [3.442, 4.253, 1.242], [2.289, 4.512, 9.317], [1.275, 4.555, 6.784], [4.964, 1.09, 3.259], [5.322, 4.174, 4.959], [10.529, 8.897, 3.201], [2.008, 10.51, 3.522], [7.46, 8.247, 2.22], [10.417, 3.14, 4.918], [2.537, 0.882, 1.217], [1.85, 8.796, 1.223], [5.361, 7.668, 0.842], [0.604, 0.282, 10.209], [3.547, 6.739, 2.323], [7.898, 9.849, 6.816], [2.323, 3.185, 3.442], [8.848, 5.304, 3.387], [2.335, 8.172, 4.62], [8.168, 10.479, 3.804], [5.871, 5.32, 2.23], [0.585, 6.207, 1.526], [0.248, 6.449, 9.282], [0.191, 0.23, 5.511], [6.746, 6.176, 10.109], [2.845, 2.002, 9.49], [9.026, 4.861, 0.764], [10.108, 9.362, 8.312], [5.182, 4.02, 9.983], [10.501, 1.558, 2.994], [8.635, 4.476, 8.493], [2.341, 10.298, 8.173], [5.393, 10.554, 8.033], [8.937, 7.746, 0.05], [9.89, 5.928, 6.111], [5.199, 7.568, 6.939], [9.13, 10.529, 1.317], [0.199, 2.796, 8.34], [7.62, 2.714, 3.498], [6.339, 1.62, 5.713], [5.724, 9.316, 4.834], [3.719, 0.387, 5.745], [2.164, 7.104, 7.633], [1.442, 5.691, 3.866], [8.5, 7.839, 4.811], [5.631, 0.988, 0.289], [3.836, 9.655, 10.112], [8.857, 1.964, 6.566], [0.75, 3.194, 0.74], [6.989, 9.343, 10.089], [4.258, 9.317, 2.246], [0.45, 8.174, 6.046], [6.207, 2.454, 8.477], [3.245, 6.894, 10.243], [3.766, 3.319, 7.372], [6.521, 6.515, 4.976], [1.849, 1.857, 6.941]], "Sc": [[0.444, 0.643, 7.85], [3.721, 1.267, 7.589], [9.073, 9.821, 10.01]], "Y": [[3.739, 4.697, 3.482], [5.476, 7.754, 3.148], [7.103, 0.8, 2.036], [1.846, 1.744, 4.824], [3.447, 8.767, 6.78], [9.488, 2.992, 10.066], [0.391, 4.063, 2.778]]}}, "run_times": ["melt and quench on the learned potential PET-MAD-S 1.6 (with VASP's single points, to correct its pressure), 6 runs (100 to 103 atoms): 7,371 to 8,116 s each on 4 vCPUs (AMD EPYC).", "r²SCAN+rVV10 relaxation in VASP, 6 runs (100 to 103 atoms): 302 to 1,085 s each on 16 vCPUs (AMD EPYC, Intel Xeon).", "r²SCAN response to a field in VASP, 4 runs (100 to 103 atoms): 1,606 to 1,889 s each on 16 vCPUs (AMD EPYC).", "r²SCAN+rVV10 force constants in VASP, 4 runs (100 to 103 atoms): 508 to 1,354 s each on 16 vCPUs (AMD EPYC).", "r²SCAN+rVV10 elastic constants in VASP, 6 runs (100 to 103 atoms): 938 to 1,410 s each on 16 vCPUs (AMD EPYC).", "HSE06 levels in VASP, 4 runs (100 to 103 atoms): 232 to 280 s each on 16 vCPUs (AMD EPYC).", "r²SCAN optical spectrum in VASP, 4 runs (100 to 103 atoms): 796 to 813 s each on 16 vCPUs (AMD EPYC)."]}